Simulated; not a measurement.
{"step": "cyclo[C(CH2CH3)(O)CHCHCHCH]* → cyclo[C(CH2CH3)(O)CHCCHCH]* + H*", "face": "Ir(100)", "about": "Part of a network of reactions for the thermal atomic layer deposition of Ir on itself. The slab was cut from the crystal at rev-vdW-DF2's lattice (a = 3.859 Å), and is 7.7 Å thick, with its lowest 60% of atoms held. In rev-vdW-DF2 its surface energy is 22% above that of the lowest face that was tried, (111). In rev-vdW-DF2's tests of this slab with Cl, CO and an adatom, a finer k-mesh than the energies' moved an energy of adsorption by up to 0.009 eV (0.5%), a wider cell (where the site was the same) by 0.02 eV (0.9%), and more held layers by 0.06 eV (3.3%), where the percentages are of those energies' mean size. This face is as it was cut. A real clean Ir(100) takes on a denser, nearly hexagonal top layer, which many adsorbates undo, and which wasn't calculated.", "method": "Plane-wave PAW DFT in our DFT code. rev-vdW-DF2 made the structures and vibrations, from starts that learned potentials proposed, and r²SCAN+rVV10, optB88-vdW and RPBE are single points on those structures. optB88-vdW is close kin to rev-vdW-DF2, so their agreement shows little, and RPBE has no dispersion, so it binds large fragments too weakly. A star marks what is adsorbed. Each fragment is alone in its cell on a clean face, where a film that grows is crowded and rough. Energies are electronic, with no zero-point energy unless they say so. The slab is Ir80, with its lowest 48 atoms held, in a cell of 1.19 nm² by 27.5 Å, with a dipole correction. Its k-mesh is 2×2 shifted for structures and 3×3 shifted for energies, which are extrapolated from a Gaussian smearing of 0.2 eV. Each energy had a search for lower electronic states. rev-vdW-DF2's also tested for a magnet, and the other methods have spin only where it found one. Wavenumbers are with the slab held still, so by the reduced mass the stretch of a bond to one of its atoms is too low, by up to about half where that atom is much the lighter. Reactants and products are each at their lowest found, and apart, from runs that aren't among those timed here. Atoms count as bonded within 1.22 times the sum of their covalent radii plus 0.1 Å, and hollows of different stacking aren't told apart.", "search": "The learned potential PET-MAD began 18 scans and 40 guesses with the bonds half made, and refined the lowest, which it also tried at 24 other places. Another learned potential climbed from 32 copies of the lowest tops. DFT tried 4 of the lowest paths, and a lower one may exist. Moves between sites and conformers are taken to be faster than the step. One calculator jumped between all these structures, which is the likely cause of any warning on its trajectory's energy.", "known_errors": ["Against 15 barriers of small molecules on Ru, Rh, Ir and NiAl, derived from measurements (three are those of functionals that match molecular beams, one of them RPBE), the mean absolute error was 0.41 eV (46% of the mean size) in rev-vdW-DF2, 0.50 (55%) in r²SCAN+rVV10, 0.35 (39%) in optB88-vdW and 0.16 (18%) in RPBE. On average rev-vdW-DF2 put the 7 from the gas 0.56 eV (77%) too low, the 5 splittings on the surface 0.29 eV (31%) too low and the 3 recombinations 0.28 eV (22%) too high. In rev-vdW-DF2, 29 differences between them of over 0.2 eV (0.87 on average) were 58% off, and 86% had the right sign. So rev-vdW-DF2 missed our pass mark (0.2 eV and 25%, with differences under 50% off and 85% right in sign). RPBE met it. Trends between faces are barely tested. No measured case had a halogen, a precursor or a large ligand, or was on Mo or a silicide.", "A random 162 steps were searched again on PET-MAD alone, about three times as hard and from another seed. In rev-vdW-DF2 its top was over 0.1 eV lower (about 14% of a typical barrier) in 24, and that much higher in 11. Only 10 of the lower ones were converged saddles that lead to the products, and those were at most 0.5 eV lower.", "As a test of the program alone, VASP made r²SCAN+rVV10 single points on the same structures for 1099 steps of smaller fragments without spin. Its barriers differed from our DFT code's by a mean 0.004 eV (0.6% of their mean size), and by at most 0.03."], "outcome": "The top is a saddle that was converged on DFT's forces, with a negative curvature along its mode. DFT relaxations from its two sides gave the structures before and after it. Those could stop at 0.05 eV/Å, so either may be a shelf and no true minimum.", "top_above_the_reactants_eV": {"rev-vdW-DF2": 0.88, "r²SCAN+rVV10": 0.88, "optB88-vdW": 1.0, "RPBE": 0.97, "range": "0.12 eV, 13% of their mean size (0.12 eV without RPBE)"}, "reaction_energy_eV": {"rev-vdW-DF2": 0.31, "r²SCAN+rVV10": 0.24, "optB88-vdW": 0.41, "RPBE": 0.4, "range": "0.17 eV, 50% of their mean size (0.17 eV without RPBE)", "signs": "agree"}, "rates": {"about": "By transition-state theory, at kT/h over the highest in free energy of the top and the two sides, with no tunnelling, diffusion or count of equivalent paths. Where two fragments meet, a constant is per site, and is to be multiplied by both coverages. The adsorbate's atoms vibrate harmonically on a rigid slab, with imaginary modes and those under 50 cm⁻¹ raised to that, which understates the entropy of what is loosely bound.", "°C": [200, 300, 400], "forward": {"rev-vdW-DF2_zero_point_change_to_the_top_eV": -0.2, "rev-vdW-DF2_prefactor_over_the_top_at_300_°C_per_s": "8.8e+12", "log10_rate_constant_per_s": {"rev-vdW-DF2": [5.6, 6.9, 7.9], "r²SCAN+rVV10": [5.6, 6.9, 7.9], "optB88-vdW": [4.4, 5.9, 7.1], "RPBE": [4.7, 6.2, 7.3], "range": [1.2, 1.0, 0.8], "range_without_RPBE": [1.2, 1.0, 0.8]}}, "backward": {"rev-vdW-DF2_zero_point_change_to_the_top_eV": -0.02, "rev-vdW-DF2_prefactor_over_the_top_at_300_°C_per_s": "1.0e+13", "log10_rate_constant_per_s": {"rev-vdW-DF2": [7.0, 8.1, 8.8], "r²SCAN+rVV10": [6.3, 7.5, 8.4], "optB88-vdW": [6.9, 8.0, 8.8], "RPBE": [7.0, 8.1, 8.9], "range": [0.7, 0.6, 0.5], "range_without_RPBE": [0.7, 0.6, 0.4]}}}, "in_rev-vdW-DF2": {"apart": {"cyclo[C(CH2CH3)(O)CHCHCHCH]*": "O to 2 Ir; C to 1 Ir (×4)", "cyclo[C(CH2CH3)(O)CHCCHCH]*": "O to 2 Ir; C to 1 Ir (×2); C to 2 Ir (×2)", "H*": "H to 2 Ir"}, "along_the_path": {"before": {"eV_against_the_top_on_the_structures_mesh": -0.87, "parting_C12–H13_Å": 1.09, "bonded": "O to 2 Ir; C to 1 Ir (×4)"}, "top": {"eV_against_the_top_on_the_structures_mesh": 0.0, "parting_C12–H13_Å": 1.6, "bonded": "O to 2 Ir; C to 1 Ir (×2); C to 2 Ir (×2); H to 1 Ir"}, "after": {"eV_against_the_top_on_the_structures_mesh": -0.62, "parting_C12–H13_Å": 2.97, "bonded": "O to 2 Ir; C to 1 Ir (×3); C to 2 Ir; H to 2 Ir"}}, "at_the_top": {"bonds_to_the_slab_Å": {"O9–Ir(s)": [2.11, 2.21], "C10–Ir(s)": [2.07], "C12–Ir(s)": [2.15, 2.15], "H13–Ir(s)": [1.67], "C14–Ir(s)": [2.21, 2.49], "C16–Ir(s)": [2.09]}, "own_bonds_Å": {"C1–C5": 1.53, "C5–C8": 1.53, "C8–O9": 1.49, "C8–C10": 1.56, "C10–C12": 1.47, "C12–C14": 1.49, "C8–C16": 1.53, "C14–C16": 1.46}, "bader_charge_e": -0.69, "bader_charges_e": {"C1": 0.03, "C5": 0.06, "C8": 0.42, "O9": -0.89, "C10": -0.1, "C12": -0.19, "C14": -0.16, "C16": -0.1}, "work_function_eV": {"clean": 5.81, "with_it": 4.78}, "d_band_centre_of_the_bonded_atoms_when_clean_eV": -2.02, "largest_move_of_a_slab_atom_Å": 0.24, "wavenumbers_cm-1": "911i 75 97 147 171 211 261 277 314 361 374 419 458 505 511 579 600 633 700 732 773 794 809 868 911 936 945 983 1026 1049 1082 1115 1133 1202 1226 1253 1276 1312 1365 1417 1447 1453 1870 2907 2920 2954 2961 3013 3029 3059 3070", "structure_Å": "C1 0.00 0.00 4.26; H2 0.03 0.92 3.66; H3 0.94 -0.54 4.10; H4 -0.03 0.28 5.32; C5 -1.22 -0.85 3.90; H6 -1.25 -1.77 4.52; H7 -2.14 -0.29 4.12; C8 -1.27 -1.28 2.43; O9 -1.29 0.00 1.66; C10 -0.11 -2.25 2.05; H11 0.85 -2.17 2.56; C12 -0.67 -3.53 1.58; H13 0.05 -4.92 1.89; C14 -2.14 -3.48 1.79; H15 -2.67 -4.34 2.25; C16 -2.52 -2.11 2.12; H17 -3.42 -1.90 2.70; Ir(s) 0.04 0.40 0.07; Ir(s) -2.78 0.41 0.08; Ir(s) 0.03 -2.26 -0.01; Ir(s) 0.00 -5.07 0.24; Ir(s) -2.83 -2.29 0.06; Ir(s) -2.82 -5.10 0.02"}}, "run_times": ["a search for a fragment's poses with the learned potential PET-MAD (97 atoms): 939 s on 16 vCPUs (Intel Xeon).", "a search for a step's saddles with the learned potential PET-MAD (97 atoms): 569 s on 16 vCPUs (AMD EPYC).", "rev-vdW-DF2 search for a saddle and its ends in our DFT code, with the learned potential PET-MAD choosing the steps, 2 runs (97 atoms): 789 to 1,128 s each on 16 vCPUs (AMD EPYC).", "rev-vdW-DF2 relaxation of a slab in our DFT code (80 atoms): 58 s on 16 vCPUs (Intel Xeon).", "rev-vdW-DF2 single point on a slab in our DFT code, with a search for lower electronic states, 3 runs (80 to 97 atoms): 70 to 788 s each on 16 vCPUs (AMD EPYC, Intel Xeon).", "r²SCAN+rVV10 single point on a slab in our DFT code, with a search for lower electronic states, 2 runs (80 to 97 atoms): 261 to 295 s each on 16 vCPUs (AMD EPYC).", "optB88-vdW single point on a slab in our DFT code, with a search for lower electronic states, 2 runs (80 to 97 atoms): 65 to 78 s each on 16 vCPUs (AMD EPYC).", "RPBE single point on a slab in our DFT code, with a search for lower electronic states, 2 runs (80 to 97 atoms): 49 to 75 s each on 16 vCPUs (AMD EPYC).", "searches for saddles and their ends with a learned potential, and not DFT (97 atoms): 20 s on one shared H100.", "rev-vdW-DF2 force constants of an adsorbate by finite differences in our DFT code, 3 runs (97 atoms): 760 to 1,230 s each on 16 vCPUs (AMD EPYC)."]}